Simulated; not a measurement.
{"formula": "MgZn2Te3", "space_group": "Cc", "property": "point defect", "of": {"defect": "interstitial Zn"}, "method": {"name": "HSE06 supercell at one k-point, with the atoms held where r²SCAN+rVV10 left them after a search in PBEsol, and corrected for its size", "program": "VASP 6.6.1, with our DFT code for the band gap and the permittivities, and pydefect 0.10.1 for the correction", "known_error": "This sort of defect wasn't checked systematically, but donors' levels deeper than 0.1 eV were 0.3 eV from measured ones on average, and anion vacancies' 0.5 eV."}, "notes": ["Charges from +2 to 0 were calculated, in a supercell of 48 atoms whose images lie 11.6 Å apart. There, at one mean-value k-point, away from Γ, VASP relaxed seven defect structures with PBEsol, and then, with r²SCAN+rVV10, the best at each charge that the defect held. A relaxation stops, often at its first step in the second functional, once it is predicted to gain under 4 meV more in the first or 8 meV in the second, and that gain is counted. One that runs out of steps may have up to 50 meV left. The size correction (after Kumagai and Oba) uses a static permittivity of 9.2 to 9.3 by axis.", "Only its likeliest places were calculated, so a lower one may have been missed. Only the nearest neighbours are listed, so longer bonds may be left out.", "The remaining notes are on the crystal's structure and ground state.", "The gap in r²SCAN+rVV10 is typically 20 to 30% too narrow, by our tests.", "With spin–orbit coupling a gap in r²SCAN+rVV10 is usually too narrow, so it needn't be nearer the real one than the gap without."], "caution": "Some of these results are doubtful; see the notes after them.", "values": {"host_band_gap_eV": 2.59, "stable_charges": [2, 0], "further_charges_may_be_stable": true, "transition_levels": [{"charges": "+2/0", "above_valence_band_eV": 1.32, "below_conduction_band_eV": 1.27}]}, "structure": {"cell": {"a": 7.594, "b": 13.187, "c": 7.57, "beta": 109.24}, "sites": [["Mg", "4a", 0, 0.0854, 0], ["Zn", "4a", 0.0005, 0.2537, 0.4993], ["Zn", "4a", 0.0011, 0.417, -0.0005], ["Te", "4a", 0.3681, 0.4094, 0.1139], ["Te", "4a", 0.3702, 0.2424, 0.6284], ["Te", "4a", 0.3875, 0.082, 0.1295]], "relaxed_in": "r²SCAN+rVV10", "starting_structure": "a calculated one from the Alexandria database"}, "ground_state": {"method": "r²SCAN+rVV10", "program": "our DFT code", "energy_above_hull_meV_per_atom": 15, "magnetic_order": "none"}, "notes_on_the_results": {"notes": ["VASP then ran HSE06 on three of the defect's structures and on the perfect cell, with the atoms held. Those are the states that were stable in r²SCAN or might become so, and the hybrid hasn't tested any other charge. The valence-band top is the perfect cell's highest level, moved by r²SCAN's step from its k-point to the true top, and the gap of 2.6 eV is HSE06's by our DFT code. These values leave out spin–orbit coupling, which narrows the ground state's gap by 0.25 eV.", "As the Fermi level rises through the gap, the defect's charge goes from +2 to 0. (+2/0) lies 1.32 eV above the valence-band top and 1.27 eV below the conduction-band bottom. It takes more than one electron at once, but there the charge +1 lies 0.05 eV higher, so near that a negative U isn't shown. No negative state was found to be stable in the gap.", "Counting from the valence-band top, the study from r²SCAN+rVV10's energies, in the same gap, has (+2/0) at 1.22 eV.", "At a charge of +2, it has 4 Te at 2.66 to 2.71 Å, 2 Mg at 3.14 to 3.21 Å and 2 Zn at 3.14 to 3.23 Å. At a charge of 0, it has 2 Mg at 2.71 to 2.74 Å, 2 Zn at 2.71 Å and 5 Te at 3.05 to 3.25 Å.", "No run was made at a negative charge, since the search stops where PBEsol shows no level of the defect's own for more electrons, so such a state isn't ruled out.", "HSE06 often makes so wide a gap too narrow, by a few tenths of an eV or, in the widest, by over 2 eV, so levels may lie further from one edge or both than is given, and one just inside the true gap may be missed."]}, "run_times": {"this_property": ["Our DFT code, r²SCAN single point, 2 runs (12 atoms): 14 s (3×3×3 k-mesh) and 23 s (5×5×5 k-mesh) on 4 vCPUs.", "Our DFT code, r²SCAN single point with band energies, 3 runs (12 atoms): from 13 s (3×3×3 k-mesh, bands at 5 k-points) to 76 s (4×4×4 k-mesh, bands at 4 k-points) on 4 vCPUs, summing to 1.9 min.", "Our DFT code, HSE06 single point with band energies (12 atoms, 3×3×3 k-mesh, bands at 3 k-points): 2.2 min on 16 vCPUs (AMD EPYC).", "Our DFT code, r²SCAN DFPT Γ-point phonons, permittivity and Born charges with their ground state (12 atoms, 36 k-points, 6×6×6 k-mesh for the density and further k-points of its own for the field's response): 9 s on one H100 GPU.", "pydefect, finite-size charge corrections, 9 runs: 2 to 3 s each on 4 vCPUs, summing to 21 s.", "Its runs, timed or not, include those on the perfect crystal, and the semilocal search for the defect's structures."]}}